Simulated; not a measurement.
{"formula": "CsRbTc2O8", "space_group": "R-3m", "property": "Bader charges", "method": {"name": "r²SCAN, with Bader's analysis of the density", "program": "our DFT code", "known_error": "In our tests on over 100 crystals, our DFT code's and VASP's mean charges of an element differed by 0.01 e in the median, and by about 0.3 e at most, in perchlorates, where our DFT code's match a calculation with all the electrons."}, "notes": ["A Bader charge is not an oxidation state: in a salt it's usually smaller, and in an alloy it also counts how the atoms share the space.", "Our own script averages the atoms' charges, and gives any maximum of the density on a bond between two like atoms of a non-metal or metalloid to those atoms.", "The remaining notes are on the crystal's structure and ground state.", "The gap in r²SCAN is typically 20 to 30% too narrow, by our tests."], "structure": {"cell": {"a": 6.15, "c": 21.736}, "sites": [["Cs", "3a", 0, 0, 0], ["Rb", "3b", 0, 0, 0.5], ["Tc", "6c", 0, 0, 0.2362], ["O", "6c", 0, 0, 0.1569], ["O", "18h", 0.1514, 0.8486, 0.2626]], "relaxed_in": "r²SCAN", "starting_structure": "a calculated one from the Alexandria database"}, "values": {"mean_charges_e": {"Cs": 0.94, "Rb": 0.91, "Tc": 2.57, "O": -0.87}, "mean_basin_volumes_Å3": {"Cs": 36.8, "Rb": 24.9, "Tc": 11.2, "O": 19.1}}, "ground_state": {"method": "r²SCAN", "program": "our DFT code", "energy_above_hull_meV_per_atom": 19, "magnetic_order": "none"}, "notes_on_the_results": {"notes": ["The remaining notes are on the crystal's structure and ground state.", "The crystal's relaxation began in space group C2/m with 12 atoms in the primitive cell, and ended within 0.03 Å of the higher symmetry of space group R-3m."]}, "run_times": {"this_property": ["Our DFT code, r²SCAN single point with Bader charges (12 atoms, 180 k-points): 27 s on 4 vCPUs (Intel Xeon)."]}}